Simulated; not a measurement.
{"formula": "Y6TaO12", "space_group": "R-3", "property": "electronic permittivity and Born charges", "method": {"name": "HSE06 perturbation theory, with the ions held, on the structure from r²SCAN, in its magnetic order and averaged over that order's domains", "program": "dft", "known_error": "In our tests of HSE06 on 15 magnetic insulators, beside four in which it gave no value or didn't finish, the electronic permittivity was typically 6% from the measured one, and no crystal's mean error was much over 10%, except in two compounds of Eu, whose values were 20 and 51% too high."}, "notes": ["The structure's stability wasn't tested in HSE06.", "The values leave out spin–orbit coupling.", "The remaining notes are on the crystal's structure and ground state.", "Where the moments lie on non-metals, the gap in r²SCAN can be far narrower than a hybrid functional's.", "r²SCAN can choose the wrong magnetic order, or give one to a crystal that really has none."], "caution": "Some of these results are doubtful; see the notes after them.", "values": {"electronic_permittivity": null, "refractive_index": null, "principal_refractive_indices": null, "birefringence": null, "reflectance_below_the_gap": null, "electronic_polarisability_Å3_per_formula_unit": null, "electronic_permittivity_tensor": null, "born_charges_e": null}, "structure": {"cell": {"a": 9.79, "c": 9.299}, "sites": [["Y", "18f", 0.0513, 0.2607, 0.6499], ["Ta", "3a", 0, 0, 0], ["O", "18f", 0.04, 0.2255, 0.3996], ["O", "18f", 0.0403, 0.1919, 0.8891]], "relaxed_in": "r²SCAN", "starting_structure": "a calculated one from the Alexandria database"}, "ground_state": {"method": "r²SCAN", "program": "dft", "energy_above_hull_meV_per_atom": 20, "magnetic_order": "antiferromagnetic"}, "notes_on_the_results": {"notes": ["The numbers that follow are only as calculated, and are too unsure to count as results. The response to a field didn't converge with the k-points of our usual mesh, and a run on a finer one gave no result.", "Electronic permittivity ε∞, with the ions held: 4.83 in the plane of a and b and 4.23 along c, with a mean of 4.63. Well below the gap and above the vibrations, the mean gives a refractive index of 2.151, and the birefringence is 0.140, with the lower index for a field along c.", "Born charges in e, as means over directions: Y +3.77 (principal values +2.92, +3.74 and +4.65), Ta +6.37 (principal values +5.07, +7.02 and +7.02), O1 −2.31 (principal values −2.94, −2.17 and −1.81), O2 −2.53 (principal values −3.74, −2.07 and −1.77).", "Where the gap without exact exchange is narrow or closed, as it is here, HSE06's electronic permittivity can be far off.", "The remaining notes are on the crystal's structure and ground state.", "In its magnetic order, a distortion strains the crystal by up to 2.1% and shifts atoms by up to 0.08 Å, which is averaged out in the structure that is given."]}, "run_times": {"this_property": ["HSE06 single point (38 atoms, 18 k-points, spin-polarised): 16 min on 16 vCPUs (AMD EPYC).", "HSE06 DFPT permittivity and Born charges with their ground state (38 atoms, 18 k-points, spin-polarised): 59 min on 32 vCPUs (AMD EPYC).", "PBEsol single point, 2 runs (38 atoms, spin-polarised): 30 s (24 k-points) and 41 s (100 k-points) on 16 vCPUs.", "PBEsol single point with band energies, 3 runs (38 atoms, 100 k-points, spin-polarised): from 46 s (bands at 15 k-points) to 2.2 min (bands at 144 k-points) on 16 vCPUs (AMD EPYC), summing to 4.6 min.", "HSE06 DFPT permittivity and Born charges with their ground state, unfinished (38 atoms, 72 k-points, spin-polarised): 20 h on 32 vCPUs (AMD EPYC).", "Together these used 678 vCPU-hours."]}}